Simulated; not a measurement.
{"formula": "Mg3PtH6", "space_group": "Cmc2_1", "property": "refractive index and optical absorption", "method": {"name": "r²SCAN by independent particles, moved to HSE06's gap, without excitons, local fields, phonons or spin–orbit coupling", "program": "dft", "known_error": "In our tests on 54 crystals with direct gaps over 1.2 eV, it missed the refractive index measured below the gap by 3% on average, while Abbe numbers were about a quarter too high, and absorption near the edge was often only half the measured."}, "notes": ["If p, d or f levels of Pt form a band edge, spin–orbit coupling mixes them, which can brighten a weak or forbidden transition, though not one that parity forbids.", "The onsets share the error of HSE06's gap. In our tests on nine compounds of Pd, Pt or Ir without moments, none an oxide, fluoride or chloride, HSE06 missed the measured gap by 0.3 eV on average, either way.", "Coordinates of k are in the reciprocal axes of the conventional cell.", "The remaining notes are on the crystal's structure and ground state.", "The gap in r²SCAN is typically 20 to 30% too narrow, by our tests."], "structure": {"cell": {"a": 8.158, "b": 10.379, "c": 4.54}, "sites": [["Mg", "4a", 0, 0.1016, 0], ["Mg", "8b", 0.1938, 0.3915, 0.0587], ["Pt", "4a", 0, 0.3136, 0.5582], ["H", "4a", 0, 0.2613, 0.218], ["H", "4a", 0, 0.4476, 0.7517], ["H", "8b", 0.1513, 0.2309, 0.7549], ["H", "8b", 0.1538, 0.0143, 0.2791]], "relaxed_in": "r²SCAN", "starting_structure": "a guess, made by putting other elements into a known structure and scaling its cell"}, "values": {"refractive_index_at_long_wavelengths": 2.75, "electronic_permittivity": 7.58, "refractive_index_at_589_nm": 3.3, "refractive_index_at_589_nm_by_polarisation": {"along a": 3.52, "along b": 3.2, "along c": 3.18}, "birefringence_at_long_wavelengths": 0.098, "birefringence_at_589_nm": 0.341, "abbe_number": null, "onset_of_direct_absorption_at_1_per_μm_eV": 2.24, "onset_above_band_gap_eV": 0.41, "onset_of_direct_absorption_at_10_per_μm_eV": 2.32, "direct_absorption_at_589_nm_per_μm": 0, "efficiency_of_an_ideal_solar_cell_0.5_μm_thick_by_direct_absorption_percent": 13.8}, "ground_state": {"method": "r²SCAN", "program": "dft", "energy_above_hull_meV_per_atom": 119, "magnetic_order": "none"}, "notes_on_the_results": {"notes": ["Every transition is moved up by 0.27 eV, which makes the least direct gap 2.23 eV, as in HSE06. The band gap in HSE06 is 1.83 eV, and without phonons nothing is absorbed between the two.", "The transition across r²SCAN's least direct gap, at the zone-boundary point k = (0, 1, 0), is weak: its Kane energy 2|p|²/m is 0.42 eV, as a mean over polarisations (0.00 along a, 0.00 along b and 1.2 along c). The first transition at that point whose mean Kane energy is 1 eV or more lies 0.09 eV higher. But absorption is strong just above that gap, so the transition across the least direct gap doesn't describe the edge.", "The polarisations' onsets lie close together: their spread, from where one reaches 1 per μm to where all do, is 0.03 eV.", "Up to 9 eV, the mean ε₂, smoothed by 0.1 eV, has a peak of 11 at 3.2 eV.", "The mean index rises by 0.3940 from 656 to 486 nm, for an Abbe number of 5.9, which doesn't count, since the crystal absorbs at or near those wavelengths.", "Sunlight (AM1.5G) offers 18.9 mA/cm² above the band gap of 1.83 eV, of which a film 500 nm thick on a mirror, with no reflection at its front, absorbs 9.9 by direct transitions. With only the radiative loss of a perfect absorber with that gap, a film's efficiency would be 13.8%. With so indirect a gap a real film also absorbs with a phonon's help, as silicon does, and could be far more efficient."]}, "run_times": {"this_property": ["HSE06 single point with band energies (20 atoms, 54 k-points, bands at 5 k-points): 32 s on 16 vCPUs (Intel Xeon).", "r²SCAN single point with independent-particle optics (20 atoms, 90 k-points, 112 bands, k·p interpolation between the k-points): 81 s on 4 vCPUs (Intel Xeon).", "r²SCAN single point with independent-particle optics (20 atoms, 90 k-points, 1 k-point for the optics, 37 empty bands): 26 s on 4 vCPUs (Intel Xeon).", "Together these used 16 vCPU-minutes."]}}